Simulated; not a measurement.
{"material": "amorphous SiO₂/largely crystalline HfO₂ with an oxide layer of 75% Ti and 25% Sn", "family": "dipole layers between amorphous silica and largely crystalline hafnia", "design": {"dopant": "Sn", "codopant": "Ti", "share": 75}, "added_cations_1e14_per_cm2": {"Sn": 1.81, "Ti": 5.44}, "method": "Learned potentials made this structure. NEP89 quenched the two films, and PET-MAD relaxed them, and then, with every mass set to 25 u, melted the middle of the stack at 5000 K, held it at 3200 K for 4.5 ps, cooled it to 1400 K in 9 ps and then to 100 K, and relaxed it. r²SCAN at 500 eV (PAW, Γ point, dipole correction) then relaxed it for up to 12 steps, towards 0.12 eV/Å. Atoms tagged 0 stayed where the potentials put them, and those tagged 2 moved as one body. The undoped stacks' and crystalline oxides' values were calculated beforehand in the DFT code, with the same PAW files. A threshold shift is the vacuum step of a blank, which is the same stack with a layer of HfO₂, less this stack's.", "check_against_measurements": "This method missed its check: for six elements, differences between mean shifts were 0.32 V off, where 0.25 was allowed and predicting no change gives 0.44. That supports a large change's direction, and not its size. The other quantities are unchecked. No measured shift was compared for Sn. Measured with Ti alone, in other stacks: about +0.25 V for 1 nm of its oxide (Maeng et al., Applied Physics Letters 96, 082905, 2010).", "limits": "There is no silicon channel, gate metal or fixed charge, and the layer was put at the interface by hand. The potentials have no explicit long-range electrostatics. PET-MAD's energies favour large dipoles more than r²SCAN's do, so it probably exaggerates differences between layers. The slab's free faces can set its gap. The melt's height is fixed by an assumed volume for each oxide, which the added thickness mostly repeats.", "note": "This is one small glass. Its step scatters from glass to glass by 0.6 to 1.2 V, depending on the layer, so only the mean of many is a prediction. A state's shares are as the DFT code divides it among the atoms, and another division would give other shares.", "zero_of_the_shifts": "The blank only adds HfO₂ to HfO₂, which should shift nothing, yet its vacuum step lies 0.26 ± 0.05 V from that of the stack with no layer, for an unknown cause. So the zero of these shifts is unsure by about that much, and those from the blank were mostly more negative than the measured ones. This layer's mean shift is negative from the blank and positive from the stack with no layer, so the calculation doesn't show which way it moves a threshold.", "threshold_shift_of_all_cells_V": {"mean": -0.15, "standard_error": 0.065, "cells": 123, "mean_from_the_stack_with_no_layer": 0.126}, "left_out_of_the_mean_because": "the gap was under 0.2 eV", "r2SCAN": {"vacuum_step_hafnia_less_silica_eV": 0.07, "slab_gap_eV": 0.056, "highest_filled_state_shares": {"O": 0.95, "Si": 0.0, "Hf": 0.05, "Ti": 0.0, "Sn": 0.0}, "lowest_empty_state_shares": {"O": 0.5, "Si": 0.02, "Hf": 0.01, "Ti": 0.03, "Sn": 0.44}, "threshold_shift_V": -0.617, "largest_force_left_eV_per_angstrom": 0.835, "dopants": {"Sn": {"effective_coordination_number": 4.2, "oxygen_bond_angstrom": 1.995, "share_of_its_oxygens_on_Si": 0.44, "share_of_its_oxygens_on_Hf": 0.56}, "Ti": {"effective_coordination_number": 4.12, "oxygen_bond_angstrom": 1.864, "share_of_its_oxygens_on_Si": 0.22, "share_of_its_oxygens_on_Hf": 0.61}}, "Si_O_Si_bridges": 39, "oxygens_on_one_Si": 18, "O_O_bonds": 0}, "structure_from_the_learned_potentials": {"cell_angstrom": [10.5, 10.5, 29.0], "elements": "O O Si Si O O O O O Si O O O Si Si Si O O Si O Si O O Si O Si O Si O O O O O O O Si Si O Si O Si Si Si O O O Si Si O Si O O O O Si O O Si O O O O O O Si O O O O O Si O Hf O O O O Hf Hf Hf O O O O O Hf O Hf O Hf O O O O Hf Hf O O Hf O O O Hf Hf Hf O O O O Hf O O Hf O O Hf Hf O O O O O O O O Hf O Hf O O O O Hf O O O Hf Hf O Hf O O Hf O Ti Sn Sn O O O Ti Ti O O O O Ti O O O O O O Ti Ti O O O", "tags": "010111000101001111101011001110110110000000100001010000011011101101010011221212221111212121112222121211121222112221121122122111121112122122211212111111111111111111111111", "positions_angstrom": [[4.548, 9.423, 6.189], [9.849, 3.63, 9.204], [1.286, 8.733, 8.798], [0.066, 3.213, 10.61], [3.073, 7.346, 16.521], [2.994, 0.944, 10.19], [8.358, 1.677, 8.359], [8.595, 7.397, 7.652], [8.01, 4.345, 7.464], [4.58, 6.49, 10.184], [7.079, 8.586, 5.699], [0.4, 1.629, 10.771], [4.397, 6.359, 8.576], [4.321, 5.8, 7.079], [3.635, 8.249, 12.269], [5.566, 9.175, 14.102], [9.068, 9.009, 9.732], [6.488, 5.286, 15.482], [3.098, 4.055, 11.315], [0.946, 1.65, 8.341], [9.337, 7.536, 9.113], [2.76, 8.645, 8.11], [5.815, 1.275, 9.567], [1.062, 1.613, 16.746], [8.089, 6.135, 5.473], [7.242, 4.876, 6.12], [7.423, 8.275, 11.725], [4.267, 1.811, 9.683], [4.856, 9.228, 12.649], [6.336, 0.711, 5.217], [4.024, 7.905, 10.716], [0.494, 6.75, 12.536], [6.229, 2.314, 7.256], [3.549, 7.03, 13.374], [8.456, 0.084, 16.192], [0.662, 1.818, 6.73], [0.393, 9.435, 6.123], [3.767, 2.085, 8.191], [6.037, 2.273, 5.659], [2.039, 2.406, 6.154], [8.977, 3.139, 7.928], [6.831, 1.205, 8.257], [1.415, 0.886, 9.764], [0.237, 0.528, 5.824], [6.647, 10.227, 7.636], [4.456, 2.57, 5.518], [3.451, 2.866, 6.773], [7.386, 0.814, 15.185], [1.895, 8.942, 5.681], [0.801, 8.281, 13.027], [9.952, 2.892, 6.645], [6.951, 3.549, 5.147], [3.434, 4.455, 7.056], [9.718, 8.455, 5.53], [8.378, 7.651, 6.065], [4.234, 3.106, 10.617], [1.538, 3.914, 10.798], [3.227, 8.516, 6.536], [6.744, 10.296, 14.081], [3.507, 5.504, 10.82], [2.156, 8.872, 12.336], [3.613, 6.975, 6.209], [3.33, 2.028, 14.954], [6.103, 6.204, 10.69], [6.135, 9.835, 6.138], [10.157, 9.304, 12.495], [0.512, 7.299, 8.974], [8.81, 8.313, 14.569], [0.296, 9.447, 7.736], [5.799, 5.492, 6.513], [7.53, 6.708, 11.331], [1.218, 9.798, 9.972], [1.455, 0.127, 22.323], [5.29, 8.881, 21.844], [6.371, 3.934, 20.114], [0.087, 0.131, 23.796], [1.654, 8.834, 18.398], [9.292, 1.877, 23.424], [1.454, 7.127, 22.322], [9.292, 8.875, 23.426], [2.626, 1.403, 17.328], [6.034, 3.378, 17.455], [6.673, 5.729, 18.151], [0.958, 5.675, 17.939], [5.335, 7.13, 23.802], [10.361, 4.877, 16.415], [8.147, 0.127, 23.852], [10.348, 5.181, 19.718], [2.567, 1.877, 22.04], [7.923, 10.433, 18.351], [4.302, 9.948, 17.894], [6.059, 7.728, 14.561], [0.088, 7.13, 23.797], [8.147, 3.628, 23.85], [4.039, 8.876, 23.427], [6.704, 7.127, 22.328], [3.312, 3.925, 12.889], [0.04, 5.383, 21.839], [2.587, 0.074, 18.888], [7.815, 1.877, 22.04], [0.664, 0.368, 15.824], [9.488, 9.0, 17.866], [5.321, 5.719, 19.748], [1.454, 3.627, 22.323], [5.246, 9.12, 19.665], [8.146, 7.126, 23.853], [5.335, 0.129, 23.801], [7.816, 5.378, 22.039], [1.196, 6.998, 20.169], [4.277, 0.691, 16.194], [7.818, 8.876, 22.04], [5.336, 3.629, 23.802], [4.039, 5.376, 23.428], [8.776, 6.772, 16.662], [1.006, 3.569, 20.149], [4.04, 1.876, 23.429], [0.009, 8.801, 19.689], [6.512, 7.264, 20.221], [0.04, 8.881, 21.84], [5.289, 5.382, 21.845], [3.836, 10.407, 20.314], [0.087, 3.628, 23.795], [2.894, 3.628, 23.85], [9.185, 7.029, 19.544], [3.995, 7.389, 19.712], [9.934, 1.972, 19.872], [3.735, 4.85, 15.481], [6.704, 0.126, 22.329], [6.654, 10.47, 20.029], [8.126, 1.948, 18.59], [4.037, 5.347, 18.209], [2.895, 0.127, 23.851], [10.01, 9.165, 15.839], [0.04, 1.882, 21.838], [2.568, 8.877, 22.036], [1.117, 0.087, 20.272], [9.291, 5.377, 23.425], [6.703, 3.628, 22.328], [5.288, 1.882, 21.844], [10.289, 5.006, 13.137], [1.3, 5.509, 14.939], [2.894, 7.127, 23.85], [2.564, 6.892, 18.389], [2.567, 5.377, 22.038], [7.915, 7.194, 18.203], [7.728, 6.648, 14.689], [7.483, 2.498, 12.397], [0.911, 3.136, 16.193], [0.904, 3.428, 13.57], [8.136, 0.73, 11.56], [2.874, 6.489, 14.99], [2.483, 3.539, 14.482], [0.311, 1.495, 18.167], [6.194, 1.104, 16.273], [9.207, 10.465, 19.891], [4.353, 9.652, 15.076], [5.324, 4.828, 16.702], [8.936, 3.723, 20.211], [9.153, 4.46, 17.95], [0.996, 8.282, 14.659], [7.994, 2.041, 14.362], [8.666, 6.477, 10.154], [8.016, 5.939, 12.695], [7.483, 3.66, 18.667], [8.699, 9.577, 11.458], [9.186, 5.077, 14.777], [6.82, 8.696, 18.064], [9.514, 3.707, 11.74]]}, "structure_after_r2SCAN": {"cell_angstrom": [10.5, 10.5, 29.0], "elements": "O O Si Si O O O O O Si O O O Si Si Si O O Si O Si O O Si O Si O Si O O O O O O O Si Si O Si O Si Si Si O O O Si Si O Si O O O O Si O O Si O O O O O O Si O O O O O Si O Hf O O O O Hf Hf Hf O O O O O Hf O Hf O Hf O O O O Hf Hf O O Hf O O O Hf Hf Hf O O O O Hf O O Hf O O Hf Hf O O O O O O O O Hf O Hf O O O O Hf O O O Hf Hf O Hf O O Hf O Ti Sn Sn O O O Ti Ti O O O O Ti O O O O O O Ti Ti O O O", "tags": "010111000101001111101011001110110110000000100001010000011011101101010011221212221111212121112222121211121222112221121122122111121112122122211212111111111111111111111111", "positions_angstrom": [[4.548, 9.423, 6.189], [9.829, 3.66, 9.219], [1.286, 8.733, 8.798], [0.128, 3.263, 10.567], [2.796, 7.477, 16.569], [2.988, 0.983, 10.209], [8.358, 1.677, 8.359], [8.595, 7.397, 7.652], [8.01, 4.345, 7.464], [4.496, 6.573, 10.183], [7.079, 8.586, 5.699], [0.389, 1.67, 10.781], [4.397, 6.359, 8.576], [4.321, 5.8, 7.079], [3.484, 8.405, 12.242], [5.485, 9.338, 13.964], [9.105, 9.017, 9.75], [6.07, 5.435, 15.466], [3.128, 4.061, 11.325], [0.946, 1.65, 8.341], [9.345, 7.53, 9.096], [2.76, 8.645, 8.11], [5.818, 1.274, 9.566], [0.816, 1.792, 16.747], [8.089, 6.135, 5.473], [7.242, 4.876, 6.12], [7.479, 8.376, 11.734], [4.276, 1.83, 9.679], [4.778, 9.337, 12.512], [6.336, 0.711, 5.217], [3.8, 7.94, 10.696], [0.37, 7.105, 12.478], [6.229, 2.314, 7.256], [3.3, 7.255, 13.402], [8.169, 0.102, 16.172], [0.662, 1.818, 6.73], [0.393, 9.435, 6.123], [3.767, 2.085, 8.191], [6.037, 2.273, 5.659], [2.039, 2.406, 6.154], [8.977, 3.139, 7.928], [6.831, 1.205, 8.257], [1.422, 0.905, 9.764], [0.237, 0.528, 5.824], [6.647, 10.227, 7.636], [4.456, 2.57, 5.518], [3.451, 2.866, 6.773], [7.192, 0.863, 15.145], [1.895, 8.942, 5.681], [0.746, 8.595, 13.041], [9.952, 2.892, 6.645], [6.951, 3.549, 5.147], [3.434, 4.455, 7.056], [9.718, 8.455, 5.53], [8.378, 7.651, 6.065], [4.269, 3.13, 10.609], [1.584, 3.93, 10.701], [3.227, 8.516, 6.536], [6.711, 10.457, 13.884], [3.528, 5.519, 10.865], [2.072, 9.191, 12.308], [3.613, 6.975, 6.209], [3.064, 2.133, 14.955], [6.029, 6.404, 10.718], [6.135, 9.835, 6.138], [10.03, 9.619, 12.574], [0.512, 7.299, 8.974], [8.85, 8.185, 14.674], [0.296, 9.447, 7.736], [5.799, 5.492, 6.513], [7.485, 6.792, 11.325], [1.193, 9.823, 9.956], [1.154, 0.167, 22.333], [4.989, 8.922, 21.854], [6.024, 3.938, 20.107], [-0.214, 0.171, 23.806], [1.445, 8.925, 18.408], [8.992, 1.917, 23.434], [1.154, 7.167, 22.332], [8.992, 8.916, 23.436], [2.366, 1.521, 17.304], [5.615, 3.433, 17.417], [6.289, 5.7, 18.165], [0.601, 5.775, 17.971], [5.034, 7.17, 23.812], [10.017, 4.975, 16.498], [7.846, 0.167, 23.862], [10.007, 5.234, 19.764], [2.266, 1.917, 22.05], [7.675, 10.46, 18.462], [4.107, 10.119, 17.847], [6.031, 7.916, 14.404], [-0.213, 7.17, 23.807], [7.846, 3.668, 23.861], [3.739, 8.916, 23.437], [6.403, 7.168, 22.338], [3.271, 3.875, 12.888], [-0.261, 5.423, 21.849], [2.344, 0.189, 18.889], [7.514, 1.918, 22.05], [0.376, 0.579, 15.777], [9.322, 9.091, 17.849], [4.974, 5.734, 19.782], [1.154, 3.668, 22.333], [4.947, 9.168, 19.674], [7.846, 7.166, 23.863], [5.035, 0.169, 23.811], [7.515, 5.418, 22.049], [0.912, 7.062, 20.168], [4.07, 0.81, 16.18], [7.517, 8.917, 22.05], [5.035, 3.669, 23.812], [3.738, 5.417, 23.438], [8.367, 6.697, 16.772], [0.674, 3.626, 20.134], [3.739, 1.916, 23.439], [-0.212, 8.883, 19.705], [6.229, 7.255, 20.183], [-0.26, 8.922, 21.85], [4.988, 5.422, 21.855], [3.567, 10.444, 20.302], [-0.214, 3.669, 23.805], [2.594, 3.668, 23.861], [8.893, 7.101, 19.554], [3.714, 7.438, 19.704], [9.653, 2.068, 19.889], [3.254, 5.032, 15.45], [6.404, 0.166, 22.339], [6.386, 10.477, 20.042], [7.774, 1.959, 18.558], [3.664, 5.372, 18.228], [2.594, 0.167, 23.861], [9.857, 9.324, 15.91], [-0.261, 1.922, 21.848], [2.268, 8.918, 22.046], [0.858, 0.169, 20.244], [8.99, 5.417, 23.435], [6.403, 3.668, 22.338], [4.988, 1.923, 21.854], [10.152, 5.436, 13.288], [0.765, 5.93, 14.986], [2.593, 7.167, 23.86], [2.244, 6.947, 18.44], [2.266, 5.418, 22.048], [7.508, 7.178, 18.338], [7.509, 6.691, 14.85], [8.348, 2.358, 12.575], [0.685, 3.305, 16.138], [0.752, 3.827, 13.466], [8.086, 0.938, 11.298], [2.433, 6.809, 14.998], [2.351, 3.67, 14.482], [0.002, 1.658, 18.129], [5.937, 1.379, 15.961], [8.962, 10.519, 19.93], [4.321, 9.845, 14.969], [4.936, 4.908, 16.724], [8.588, 3.764, 20.219], [8.823, 4.42, 17.961], [1.003, 8.569, 14.655], [8.105, 2.099, 14.452], [8.613, 6.52, 10.145], [7.97, 6.003, 12.664], [7.132, 3.675, 18.677], [8.68, 9.652, 11.39], [8.847, 5.048, 14.784], [6.564, 8.738, 18.069], [9.499, 3.752, 11.743]]}, "run_times": ["melt and quench of 2 cells with the learned potential PET-MAD, 64 runs (168 atoms): 2,200 to 5,316 s each on 4 vCPUs (AMD EPYC, Intel Xeon).", "r²SCAN relaxation, 128 runs (168 atoms): 105 to 1,274 s each on 16 vCPUs (AMD EPYC, Intel Xeon).", "HSE06 single point, 4 runs (168 atoms): 670 to 1,073 s each on 16 vCPUs (AMD EPYC, Intel Xeon)."]}